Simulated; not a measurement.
{"formula": "(C6H8N4)Cl2", "space_group": "C2/m", "property": "orbital make-up of the electronic states", "method": {"name": "r²SCAN+rVV10, with Löwdin's projections of the states", "program": "our DFT code", "known_error": "In our tests on 61 crystals, our DFT code and VASP agreed within 0.05 eV on a centre and 1 point on a share nine times in ten, but another choice of orbitals often changes a share by 10 to 60% of itself, and typically moves a centre by 0.1 eV, or by 0.3 for an early metal's d and 0.7 for a metal's p."}, "notes": ["Our DFT code projects the states on free atoms' orbitals, made orthogonal by Löwdin's method, and our own script averages over energy, so counts and shares are approximate.", "A shell's centre is the mean energy of the middle 80% of its filled states, over all its element's atoms, and its marks are the means around their 10% and 90% points. Its count includes its share of the bonds, so a formally empty shell has one too.", "Energies are from the valence-band top, and states are counted down to −12 eV. A shell may have gaps between its marks, so its centre is a mean and needn't be a level. Weight in a distant band can pull a mark far out, and the centre too.", "The shares of the highest filled and the lowest empty state are means over any states that are degenerate with them. Those within 0.3 eV can differ, since a flatter band nearby can outweigh that state.", "The rest of the states lies in shells that aren't named, such as most elements' outer s, or in no orbital, as between the atoms.", "The remaining notes are on the crystal's structure and ground state.", "In a crystal of molecules, the gap in r²SCAN+rVV10 was typically 35 to 45% narrower than by G₀W₀ in our tests."], "caution": "Some of these results are doubtful; see the notes after them.", "structure": {"cell": {"a": 9.283, "b": 10.131, "c": 4.745, "beta": 100.19}, "sites": [["C", "4g", 0, 0.0704, 0], ["C", "8j", 0.048, 0.2776, 0.9065], ["H", "8j", 0.097, 0.3575, 0.8059], ["H", "8j", 0.1481, 0.113, 0.7237], ["N", "8j", 0.0762, 0.1483, 0.8522], ["Cl", "4i", 0.2747, 0, 0.5098]], "relaxed_in": "r²SCAN+rVV10", "starting_structure": "a measured one from the Crystallography Open Database"}, "values": {"filled_shells": {"C 2p": {"electrons_per_atom": 2.6, "centre_eV": -5.68, "lower_mark_eV": -10.7, "upper_mark_eV": -0.8}, "H 1s": {"electrons_per_atom": 0.6, "centre_eV": -7.39, "lower_mark_eV": -11.3, "upper_mark_eV": -5.4}, "N 2p": {"electrons_per_atom": 3.6, "centre_eV": -6.75, "lower_mark_eV": -11.3, "upper_mark_eV": -2.6}, "Cl 3p": {"electrons_per_atom": 5.7, "centre_eV": -1.0, "lower_mark_eV": -1.4, "upper_mark_eV": -0.5}}, "shares_within_0.3_eV_of_the_valence_band_top_percent": {"C 2p": 68, "Cl 3p": 20, "N 2p": 11, "the rest": 1}, "shares_within_0.3_eV_of_the_conduction_band_bottom_percent": {"N 2p": 50, "C 2p": 45, "Cl 3p": 1, "the rest": 4}, "shares_of_the_highest_filled_state_percent": {"C 2p": 68, "Cl 3p": 20, "N 2p": 12, "the rest": 1}, "shares_of_the_lowest_empty_state_percent": {"N 2p": 50, "C 2p": 45, "the rest": 4}}, "ground_state": {"method": "r²SCAN+rVV10", "program": "our DFT code", "energy_above_hull_meV_per_atom": 184, "magnetic_order": "none"}, "notes_on_the_results": {"notes": ["What a shell has below the lowest energy that is counted, as in the 2s bands of N, O and F, is left out, so its count can be short. That limit may run through a band here, so the marks and centres of C 2p, H 1s and N 2p may depend on it.", "The remaining notes are on the crystal's structure and ground state.", "Its volume ends 5% smaller than in the measured structure from which it began. The calculation leaves out thermal and zero-point expansion."]}, "run_times": {"this_property": ["Our DFT code, r²SCAN+rVV10 single point with density of states (20 atoms, 96 k-points, 768-point k-mesh for the density of states): 26 s on 16 vCPUs (Intel Xeon)."]}}